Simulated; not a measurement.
{"formula": "C15H14N4O", "space_group": "P2_1", "property": "orbital make-up of the electronic states", "method": {"name": "r²SCAN+rVV10, with Löwdin's projections of the states", "program": "our DFT code", "known_error": "In our tests on 61 crystals, our DFT code and VASP agreed within 0.05 eV on a centre and 1 point on a share nine times in ten, but another choice of orbitals often changes a share by 10 to 60% of itself, and typically moves a centre by 0.1 eV, or by 0.3 for an early metal's d and 0.7 for a metal's p."}, "notes": ["Our DFT code projects the states on free atoms' orbitals, made orthogonal by Löwdin's method, and our own script averages over energy, so counts and shares are approximate.", "A shell's centre is the mean energy of the middle 80% of its filled states, over all its element's atoms, and its marks are the means around their 10% and 90% points. Its count includes its share of the bonds, so a formally empty shell has one too.", "Energies are from the valence-band top, and states are counted down to −12 eV. A shell may have gaps between its marks, so its centre is a mean and needn't be a level. Weight in a distant band can pull a mark far out, and the centre too.", "The shares of the highest filled and the lowest empty state are means over any states that are degenerate with them. Those within 0.3 eV can differ, since a flatter band nearby can outweigh that state.", "The rest of the states lies in shells that aren't named, such as most elements' outer s, or in no orbital, as between the atoms.", "The remaining notes are on the crystal's structure and ground state.", "In a crystal of molecules, the gap in r²SCAN+rVV10 was typically 35 to 45% narrower than by G₀W₀ in our tests."], "caution": "Some of these results are doubtful; see the notes after them.", "values": {"filled_shells": {"C 2p": {"electrons_per_atom": 2.7, "centre_eV": -5.34, "lower_mark_eV": -9.9, "upper_mark_eV": -1.3}, "H 1s": {"electrons_per_atom": 0.7, "centre_eV": -6.54, "lower_mark_eV": -10.2, "upper_mark_eV": -3.8}, "O 2p": {"electrons_per_atom": 4.1, "centre_eV": -4.99, "lower_mark_eV": -8.4, "upper_mark_eV": -1.5}, "N 2p": {"electrons_per_atom": 3.2, "centre_eV": -5.05, "lower_mark_eV": -10.5, "upper_mark_eV": -1.7}}, "shares_within_0.3_eV_of_the_valence_band_top_percent": {"C 2p": 77, "O 2p": 12, "N 2p": 8, "H 1s": 1, "the rest": 1}, "shares_within_0.3_eV_of_the_conduction_band_bottom_percent": {"C 2p": 85, "N 2p": 7, "O 2p": 2, "H 1s": 1, "the rest": 4}, "shares_of_the_highest_filled_state_percent": {"C 2p": 77, "N 2p": 11, "O 2p": 9, "H 1s": 1, "the rest": 2}, "shares_of_the_lowest_empty_state_percent": {"C 2p": 84, "N 2p": 8, "O 2p": 2, "H 1s": 1, "the rest": 4}}, "structure": {"cell": {"a": 8.621, "b": 9.027, "c": 8.956, "beta": 110.04}, "sites": [["C", "2a", -0.0517, -0.0017, 0.6194], ["C", "2a", 0.0949, 0.5, 0.9902], ["C", "2a", 0.0047, 0.4636, 0.8349], ["C", "2a", 0.1223, 0.9009, -0.0738], ["C", "2a", 0.0312, 0.4698, 0.1111], ["C", "2a", 0.1497, 0.8925, 0.2063], ["C", "2a", 0.2098, 0.8631, 0.0822], ["C", "2a", 0.2329, 0.8548, 0.372], ["C", "2a", 0.3244, 0.2578, 0.7527], ["C", "2a", 0.3784, 0.7862, 0.4402], ["C", "2a", 0.4028, 0.3426, 0.6739], ["C", "2a", 0.3959, 0.1936, 0.1565], ["C", "2a", 0.3997, 0.2208, 0.3085], ["C", "2a", 0.5073, 0.6114, 0.3024], ["C", "2a", 0.4383, 0.702, 0.8342], ["H", "2a", -0.1336, 0.0567, 0.5162], ["H", "2a", 0.1763, 0.8793, 0.8357], ["H", "2a", 0.3295, 0.8129, 0.1064], ["H", "2a", 0.0541, 0.4912, 0.7418], ["H", "2a", -0.0418, 0.8815, 0.5905], ["H", "2a", -0.0711, 0.5484, 0.3427], ["H", "2a", 0.2142, 0.5532, 0.0206], ["H", "2a", 0.1677, 0.8815, 0.453], ["H", "2a", 0.2312, 0.2919, 0.8009], ["H", "2a", 0.2893, 0.1673, 0.0547], ["H", "2a", 0.3963, 0.4581, 0.6424], ["H", "2a", 0.3031, 0.2264, 0.359], ["H", "2a", 0.4325, 0.5182, 0.3114], ["H", "2a", 0.3885, 0.6836, -0.0722], ["O", "2a", 0.1244, 0.5124, 0.26], ["N", "2a", 0.3373, 0.7327, 0.6878], ["N", "2a", 0.3814, 0.1143, 0.7672], ["N", "2a", 0.4384, 0.7442, 0.6012], ["N", "2a", 0.4889, 0.7479, 0.3611]], "relaxed_in": "r²SCAN+rVV10", "starting_structure": "a measured one from the Crystallography Open Database"}, "ground_state": {"method": "r²SCAN+rVV10", "program": "our DFT code", "energy_above_hull_meV_per_atom": 270, "magnetic_order": "none"}, "notes_on_the_results": {"notes": ["What a shell has below the lowest energy that is counted, as in the 2s bands of N, O and F, is left out, so its count can be short. That limit may run through a band here, so the marks and centres of H 1s and N 2p may depend on it.", "The remaining notes are on the crystal's structure and ground state.", "The crystal's relaxation moved far from the starting structure.", "Its cell's a ends 17% longer than in the measured structure from which it began, which is beyond the usual error."]}, "run_times": {"this_property": ["Our DFT code, r²SCAN+rVV10 single point with density of states (68 atoms, 3×3×3 k-mesh, 294-point k-mesh for the density of states): 3.9 min on 16 vCPUs (AMD EPYC)."]}}